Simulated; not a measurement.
{"formula": "CuGa2AsS2", "space_group": "I-4m2", "property": "point defect", "of": {"defect": "Co on Cu's site"}, "method": {"name": "DD-RSH-CAM supercell at one k-point, with the atoms held where r²SCAN left them after a search in PBEsol, and corrected for its size", "program": "VASP 6.6.1, with our DFT code for the band gap and the permittivities, and pydefect 0.10.1 for the correction", "known_error": "Only four levels of V to Ni in semiconductors were checked, which were 0.5 eV from measured ones on average and up to 1.2."}, "notes": ["Those differ slightly, which adds to the error of any difference between the runs, and can by itself fail a check.", "Charges from +4 to −4 were calculated, in a supercell of 54 atoms whose images lie 11.5 Å apart. There, at one mean-value k-point, away from Γ, VASP relaxed 50 defect structures with PBEsol, and then, with r²SCAN, the best at each charge that the defect held. A relaxation stops, often at its first step in the second functional, once it is predicted to gain under 4 meV more in the first or 8 meV in the second, and that gain is counted. One that runs out of steps may have up to 50 meV left. The size correction (after Kumagai and Oba) uses a static permittivity of 9.9 to 11.4 by axis, from our DFT code's perturbation theory with r²SCAN. That functional gives this crystal a direct gap of only 0.40 eV, so the permittivity is a rough one, from a coarse k-mesh that avoids the points of high symmetry.", "Where Co has a partly filled d or f shell, its levels are less sure, since its structures and spins come from semilocal functionals, and a hybrid too can misplace such a shell.", "Only the nearest neighbours are listed, so longer bonds may be left out.", "The remaining notes are on the crystal's structure and ground state.", "r²SCAN puts Cu's and Ag's filled d levels too high, so such a compound's gap is typically 0.6 to 1.1 eV too narrow, and can close."], "caution": "Some of these results are doubtful; see the notes after them.", "structure": {"cell": {"a": 3.841, "c": 16.24}, "sites": [["Cu", "2a", 0, 0, 0], ["Ga", "4e", 0, 0, 0.3393], ["As", "2c", 0, 0.5, 0.25], ["S", "4f", 0, 0.5, 0.5782]], "relaxed_in": "r²SCAN", "starting_structure": "a calculated one, made by putting other elements into a structure from the Materials Project or the Crystallography Open Database and relaxing it with the learned potential PET-OMat"}, "values": {"host_band_gap_eV": 1.49, "stable_charges": [1, 0], "further_charges_may_be_stable": true, "transition_levels": [{"charges": "+1/0", "above_valence_band_eV": null, "below_conduction_band_eV": null}]}, "ground_state": {"method": "r²SCAN", "program": "our DFT code", "energy_above_hull_meV_per_atom": 39, "magnetic_order": "none"}, "notes_on_the_results": {"notes": ["VASP then ran DD-RSH-CAM on three of the defect's structures and on the perfect cell, with the atoms held. Those are the states that were stable in r²SCAN or might become so, with any other spin that lay lowest in PBEsol but that neither of the two could hold, and the hybrid hasn't tested any other charge. The valence-band top is the perfect cell's highest level, moved by r²SCAN's step from its k-point to the true top, and the gap of 1.5 eV is DD-RSH-CAM's by our DFT code. DD-RSH-CAM's share of exact exchange falls from 100% at short range to 11% at long range, which is the inverse of the crystal's electronic permittivity, and is half way between at 0.4 Å. In our tests DD-RSH-CAM gives Cu₂O its measured gap, but makes those of CuCl, CuBr and CuI 0.5 to 0.8 eV too wide.", "As the Fermi level rises through the gap, the defect's charge goes from +1 to 0. (+1/0) isn't settled: at a charge of 0, a further electron may well be held like the one before it, but this method can't show by how much. It isn't known whether the defect can turn negative.", "Counting from the valence-band top, the study from r²SCAN's energies, in HSE06's gap of 1.2 eV, has (+1/0) at 0.85 eV. That puts (+1/0) 0.31 eV below HSE06's conduction-band bottom.", "At a charge of +1, with three unpaired electrons and 96% of the atoms' spin on one Co, it has 4 S at 2.30 Å, where Cu had 4 S at 2.30 Å.", "In DD-RSH-CAM some of the charge is in a band at a charge of +2, so that state is left out.", "These further numbers aren't settled. By DD-RSH-CAM's own states, at +2, +1 and 0, (+1/0) lies 0.86 eV inside the conduction band."]}, "run_times": {"this_property": ["Our DFT code, r²SCAN DFPT permittivity and Born charges with their ground state (6 atoms, 400 k-points, further k-points of its own for the field's response): 25 s on 16 vCPUs (AMD EPYC).", "Our DFT code, RPA@r²SCAN dielectric matrix at one q-point with its ground state (6 atoms, 9 k-points, 1,075 empty bands, 150 eV screening cutoff): 17 s on 16 vCPUs (AMD EPYC).", "Our DFT code, DD-RSH-CAM single point (6 atoms, 147 k-points): 34 s on 16 vCPUs (AMD EPYC).", "Our DFT code, r²SCAN single point (6 atoms, 72 k-points): 6 s on 4 vCPUs (AMD EPYC).", "Our DFT code, HSE06 single point (6 atoms, 147 k-points): 26 s on 16 vCPUs (AMD EPYC).", "Our DFT code, r²SCAN single point with band energies (6 atoms, 144 k-points, bands at 4 k-points): 7 s on 4 vCPUs (AMD EPYC).", "Our DFT code, r²SCAN DFPT permittivity and Born charges with their ground state (6 atoms, 64 k-points): 2.8 min on 4 vCPUs (AMD EPYC).", "Our DFT code, r²SCAN DFPT Γ-point phonons with their ground state (6 atoms, 64 k-points): 12 min on 4 vCPUs (AMD EPYC).", "pydefect, finite-size charge corrections, 51 runs: 1 to 3 s each on 4 vCPUs (AMD EPYC), summing to 2.0 min.", "Its runs, timed or not, include those on the perfect crystal, and the semilocal search for the defect's structures."]}}